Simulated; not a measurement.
{"formula": "Y2Ag5Al5", "space_group": "Pmmm", "property": "optical response and colour of a metal", "method": {"name": "r²SCAN", "program": "dft", "known_error": "In our tests on 21 metals, its reflectance near 633 nm missed the measured one by 4 percentage points in the median, but by 19 to 28 in copper, TiN and AuAl₂, and in an earlier test by 38 in VN."}, "notes": ["The spectrum is that of independent particles, without local fields or spin–orbit coupling. The free electrons' damping isn't calculated, but taken as 0.1 eV. The transitions between bands are smeared by 0.1 eV, and their lifetimes, which would smooth peaks and dips, are left out.", "A reflectance is a flat surface's at normal incidence, and the colour is that of its mirror reflection in daylight. They and ε are means over polarisations. The film is free-standing and has that mean ε, and the sunlight is AM1.5G. The sphere is far smaller than the wavelength, and a value for a range is a mean over photon energy.", "r²SCAN puts the filled d bands of Ag too high, so any transitions from them begin too low, in a true metal by some tenths of an eV.", "The lowest plasmon is taken as the first energy at which ε₁ rises through zero with an ε₂ under 2, or under 5 if that zero is sharp. The strongest peak of energy loss can lie far higher. Over 8 eV ε₁ often grazes zero, so the plasmon can be many eV wide, and another zero could have counted. Its energy hasn't been tested against measurement."], "values": {"unscreened_plasma_energy_of_free_electrons_eV": 4.72, "least_unscreened_plasma_energy_over_polarisations_eV": 4.42, "polarisation_of_plasmon_and_onset": "along a", "lowest_plasmon_eV": 12.19, "interband_onset_eV": null, "reflectance_percent": {"450 nm": 55, "550 nm": 54, "633 nm": 52, "650 nm": 52}, "permittivity_at_633_nm": {"ε1": 4.8, "ε2": 21}, "interband_ε2": {"0.5 eV": 41, "0.75 eV": 20, "1 eV": 15, "1.25 eV": 15, "1.5 eV": 16, "2 eV": 21, "3 eV": 17, "5 eV": 6.3}, "colour_CIELAB": {"L*": 78, "a*": -1, "b*": -1, "C*": 2}, "sunlight_absorbed_by_an_opaque_piece_percent": 43, "daylight_through_a_10_nm_film_percent": 20, "width_of_hyperbolic_range_eV": 0.0, "absorption_of_a_small_sphere_in_water_um2_per_um3": {"400 to 700 nm": 13, "700 to 1350 nm": 7.2}, "mean_interband_ε2_from_800_to_2500_nm": 19}, "structure": {"cell": {"a": 4.4, "b": 5.41, "c": 9.483}, "sites": [["Y", "1a", 0, 0, 0], ["Y", "1g", 0, 0.5, 0.5], ["Ag", "1d", 0.5, 0, 0.5], ["Ag", "2q", 0, 0, 0.3211], ["Ag", "2r", 0, 0.5, 0.1659], ["Al", "1f", 0.5, 0.5, 0], ["Al", "4v", 0.5, 0.2518, 0.2552]], "relaxed_in": "r²SCAN", "starting_structure": "a calculated one from the Open Quantum Materials Database"}, "ground_state": {"method": "r²SCAN", "program": "dft", "energy_above_hull_meV_per_atom": 0, "magnetic_order": "none"}, "notes_on_the_results": {"notes": ["The free electrons' plasma energy is 4.72 eV (5.1 along a, 4.6 along b and 4.4 along c). The plasmon is given for light polarised along a, where the crystal conducts best. That polarisation's ε₁ first rises through zero at 1.27 eV, but with an ε₂ of 12 that is too damped to count as a plasmon. The lowest zero that is sharp, or has little loss, is the plasmon at 12.19 eV.", "Up to 8 eV, the mean ε₂ of the transitions between bands has a local peak of 22 at 2.2 eV. For light polarised along a, the ε₂ of the transitions between bands is already over 1 at 0.3 eV, the lowest energy that is looked at, so no onset is given. A clear window, in which it stays under 1 just above the plasmon, is looked for only where the plasmon lies under 5 eV.", "At 633 nm, depending on the polarisation, it reflects 50% along a, 52% along b and 53% along c, a contrast of 3 points.", "The absorption of a small sphere of it in water has no strong, clear peak between 0.5 and 5 eV, but rises to 84 μm² per μm³ by 5 eV. The sphere's plasmon needs ε₁ near −3.5 and a small ε₂.", "From 1.20 eV to 1.56 eV, ε₁ is negative for one polarisation and positive for another, and that is the widest of several such stretches. But to count as hyperbolic it has to be larger in size than ε₂ in both, and no such range is 0.05 eV wide. Within that stretch it comes nearest at 1.31 eV, where ε is 1.2 + 12i along a, −4.0 + 20i along b and 3.5 + 18i along c."]}, "run_times": {"this_property": ["r²SCAN single point with independent-particle optics (12 atoms, 280 k-points, 76 empty bands, k·p interpolation between the k-points): 36 min on 4 vCPUs (AMD EPYC)."]}}